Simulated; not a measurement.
{"formula": "ScAgGa2", "space_group": "Cmcm", "property": "electric field gradients and quadrupole couplings", "method": {"name": "r²SCAN", "program": "dft", "known_error": "In our tests on 74 crystals, 83 quadrupole couplings of various elements lay typically 10% from the measured ones, and within 25% four times in five, though small ones can be far off."}, "notes": ["The gradients are for atoms at rest. Vzz is the tensor's principal value of largest size. A coupling is the size of eQVzz/h, for the isotope's tabulated quadrupole moment Q (Stone, IAEA, INDC(NDS)-0833, 2021)."], "caution": "Some of these results are doubtful; see the notes after them.", "values": {"sites": {"Sc": {"Vzz_1e21_V_per_m2": 1.01, "asymmetry": 0.14, "isotope": "45Sc", "quadrupole_coupling_size_MHz": 5.4, "highest_NQR_line_MHz": 1.15}, "Ag": {"Vzz_1e21_V_per_m2": 2.36, "asymmetry": 0.94}, "Ga": {"Vzz_1e21_V_per_m2": 3.09, "asymmetry": 0.15, "Vzz_axis": "at 27° to its shortest bond (to Ga)", "isotope": "69Ga", "quadrupole_coupling_size_MHz": 12.8, "highest_NQR_line_MHz": 6.42}}}, "structure": {"cell": {"a": 4.311, "b": 10.235, "c": 6.441}, "sites": [["Sc", "4c", 0, 0.0843, 0.25], ["Ag", "4c", 0, 0.7956, 0.25], ["Ga", "8f", 0, 0.3822, 0.0486]], "relaxed_in": "r²SCAN", "starting_structure": "a guess, made by putting other elements into a known structure and scaling its cell"}, "ground_state": {"method": "r²SCAN", "program": "dft", "energy_above_hull_meV_per_atom": 60, "magnetic_order": "none"}, "notes_on_the_results": {"notes": ["By Löwdin's projections, Ga's p orbital along the axis of Vzz holds 0.79 electrons, and the two across it 0.90 each on average. These counts move charge from anions to cations, so they compare only between sites with like neighbours, and to about 0.03 electron. In our tests an imbalance of under 0.2 electron followed the gradient poorly.", "At Sc and Ag, a coarser mesh of k-points may change the gradient by up to a quarter, or by 0.04 × 10²¹ V/m² where it is small.", "Where the asymmetry is near 1, Vzz's sign and axis say little.", "The remaining notes are on the crystal's structure and ground state.", "Another structure of this formula, one built by analogy with a form of TbAgGa₂, in space group Pnma, lies 55 meV per atom below the crystal."]}, "run_times": {"this_property": ["r²SCAN single point with electric field gradients, 2 runs (8 atoms): 19 s (1,350 k-points) and 38 s (2,880 k-points) on 16 vCPUs (Intel Xeon).", "r²SCAN single point (8 atoms, 600 k-points): 49 s on 4 vCPUs (Intel Xeon).", "Together these used 18 vCPU-minutes."]}}